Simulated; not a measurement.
{"formula": "Ti12CuZn3", "space_group": "P4/mmm", "property": "magnetic ground state among collinear orders", "method": {"name": "r²SCAN", "program": "dft", "known_error": "On metals with no moment on V to Ni or in an f shell in our tests, it told rightly whether a magnet has a net moment or is an antiferromagnet in 4 of 7, gave moments to 7 of 18 that have no magnetic order, and made weak magnets' moments several times too large. Its competing phases and elements may have used any of our builds. Put on one zero, their energies agreed within 0.13 meV per atom in nine of ten, but about one magnetic run in fifty ended in another state."}, "notes": ["The moments are spins alone, and a site's is that within a sphere whose radius is about 0.4 of its atom's shortest bond.", "A label such as Ti4 counts that element's sites, in the structure's order.", "r²SCAN can give a metal moments that are too large, or that the real one lacks, and can choose the wrong order."], "caution": "Some of these results are doubtful; see the notes after them.", "structure": {"cell": {"a": 4.006, "c": 15.94}, "sites": [["Ti", "1a", 0, 0, 0], ["Ti", "1b", 0, 0, 0.5], ["Ti", "2g", 0, 0, 0.2483], ["Ti", "4i", 0, 0.5, 0.1228], ["Ti", "4i", 0, 0.5, 0.3744], ["Cu", "1c", 0.5, 0.5, 0], ["Zn", "1d", 0.5, 0.5, 0.5], ["Zn", "2h", 0.5, 0.5, 0.2483]], "relaxed_in": "r²SCAN", "starting_structure": "a calculated one from the Alexandria database"}, "values": {"magnetic_order": "antiferromagnetic", "kind_of_order_is_decided_in_this_method": true, "net_moment_μB_per_formula_unit": 0.0, "site_moments_μB": {"Ti4": [0.53, -0.53], "Ti5": [0.6, -0.6]}, "list_of_orders": [{"order": "the ground state's order (spins opposed in all of the Ti4–Ti4 pairs at 2.82 Å, all of the Ti5–Ti5 pairs at 2.82 Å and all of the Ti4–Ti5 pairs at 4.02 Å)", "energy_meV_per_magnetic_atom": -7.4}, {"order": "spins opposed in all of the Ti3–Ti4 pairs at 2.82 Å and none of the Ti4–Ti5 pairs at 4.02 Å (0.6 μB on only 7/12 of the Ti)", "energy_meV_per_magnetic_atom": -7.3}, {"order": "spins opposed in none of the Ti1–Ti4 pairs at 2.80 Å, all of the Ti3–Ti4 pairs at 2.82 Å, none of the Ti4–Ti4 pairs at 2.82 Å, none of the Ti5–Ti5 pairs at 2.82 Å and all of the Ti4–Ti5 pairs at 4.02 Å", "energy_meV_per_magnetic_atom": -5.7}, {"order": "parallel spins (0.2 to 0.7 μB on only 3/4 of the Ti)", "energy_meV_per_magnetic_atom": 0}]}, "ground_state": {"method": "r²SCAN", "program": "dft", "energy_above_hull_meV_per_atom": 48}, "notes_on_the_results": {"notes": ["By their coarse meshes of k-points, the list's energies can be several meV off.", "Spins are opposed in all of the Ti4–Ti4 pairs at 2.83 Å and in all of the Ti5–Ti5 pairs at 2.83 Å. The spins form alternating (102) layers, 1.8 Å apart.", "This is the lowest state found from 16 collinear starts. The list's distances and energies, per magnetic atom, are from rougher runs with fewer k-points, on the structure relaxed from parallel spins. With the two compared states relaxed and with the full k-points, this state lies 7.8 meV per magnetic atom below parallel spins. The list leaves out further states, from −3.5 up. The atoms that count as magnetic here are 2/3 of the Ti."]}}